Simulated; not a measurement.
{"formula": "Bi2MoO6", "space_group": "P2_1/c", "property": "relaxed structure and ground state", "method": {"name": "r²SCAN+rVV10", "program": "dft", "spin_orbit_shift_from": {"band gap": "r²SCAN+rVV10+SOC", "formation energy": "r²SCAN+rVV10+SOC"}, "in_general": "The crystal is relaxed with density functional theory in a plane-wave PAW code, using r²SCAN+rVV10, with spin. That is r²SCAN, a meta-GGA functional, with the nonlocal rVV10 term for dispersion forces. DFT starts from a learned potential's guess (PET-MAD or PET-OMat) where that lies near the starting structure, and from the starting structure too where the guess goes far. A few collinear magnetic orders are tried wherever a moment survives, and the relaxation keeps the starting symmetry unless such an order lowers it. All this is at 0 K, for perfectly ordered crystals, without zero-point energy, spin–orbit coupling or a Hubbard U."}, "structure": {"cell": {"a": 17.162, "b": 22.404, "c": 5.554, "beta": 90.45}, "sites": [["Bi", "4e", 0.0728, 0.1923, 0.0185], ["Bi", "4e", 0.0891, 0.6907, 0.0619], ["Bi", "4e", 0.0908, 0.5686, 0.4941], ["Bi", "4e", 0.2425, 0.5691, 0.9971], ["Bi", "4e", 0.2425, 0.195, 0.4986], ["Bi", "4e", 0.2434, 0.6886, 0.5548], ["Bi", "4e", 0.4072, 0.6941, 0.9887], ["Bi", "4e", 0.4129, 0.0647, 0.5008], ["Mo", "4e", 0.0848, 0.0672, 0.5014], ["Mo", "4e", 0.2659, 0.0624, 0.0008], ["Mo", "4e", 0.4158, 0.1826, 0.0107], ["Mo", "4e", 0.4198, 0.5564, 0.5083], ["O", "4e", 0.0148, 0.0943, 0.706], ["O", "4e", 0.0135, 0.2494, 0.2743], ["O", "4e", 0.0345, 0.0385, 0.2529], ["O", "4e", 0.0425, 0.6536, 0.4045], ["O", "4e", 0.139, 0.0081, 0.6298], ["O", "4e", 0.1388, 0.1323, 0.404], ["O", "4e", 0.1647, 0.6148, 0.7497], ["O", "4e", 0.1676, 0.7493, 0.2568], ["O", "4e", 0.1748, 0.6162, 0.2523], ["O", "4e", 0.1797, 0.2488, 0.7495], ["O", "4e", 0.2037, 0.01, 0.1296], ["O", "4e", 0.2073, 0.1165, 0.8667], ["O", "4e", 0.3007, 0.6504, 0.8997], ["O", "4e", 0.315, 0.1008, 0.2505], ["O", "4e", 0.3198, 0.0255, 0.7618], ["O", "4e", 0.3404, 0.2281, 0.1279], ["O", "4e", 0.3488, 0.7434, 0.2574], ["O", "4e", 0.3535, 0.6046, 0.3675], ["O", "4e", 0.3667, 0.5099, 0.7148], ["O", "4e", 0.3705, 0.1389, 0.7756], ["O", "4e", 0.4615, 0.1428, 0.2529], ["O", "4e", 0.4742, 0.5205, 0.271], ["O", "4e", 0.4792, 0.6011, 0.6953], ["O", "4e", 0.4872, 0.2273, 0.8796]], "relaxed_in": "r²SCAN+rVV10", "starting_structure": "a measured one from the Crystallography Open Database", "before_relaxation": {"space_group": "P2_1/c", "cell": {"a": 17.244, "b": 22.429, "c": 5.586, "beta": 90.49}, "sites": [["Bi", "4e", 0.0728, 0.1925, 0.0183], ["Bi", "4e", 0.0895, 0.6906, 0.0668], ["Bi", "4e", 0.0912, 0.5691, 0.4962], ["Bi", "4e", 0.2421, 0.5694, 0.9992], ["Bi", "4e", 0.2432, 0.1954, 0.4969], ["Bi", "4e", 0.2439, 0.6887, 0.563], ["Bi", "4e", 0.4067, 0.6938, 0.9903], ["Bi", "4e", 0.4111, 0.0641, 0.4994], ["Mo", "4e", 0.0837, 0.0686, 0.4985], ["Mo", "4e", 0.2672, 0.0616, 0.0025], ["Mo", "4e", 0.4161, 0.1829, 0.0125], ["Mo", "4e", 0.4179, 0.5567, 0.5033], ["O", "4e", 0.0128, 0.0942, 0.7], ["O", "4e", 0.0151, 0.2485, 0.276], ["O", "4e", 0.0359, 0.0424, 0.246], ["O", "4e", 0.0439, 0.6556, 0.411], ["O", "4e", 0.1361, 0.0092, 0.62], ["O", "4e", 0.1364, 0.134, 0.411], ["O", "4e", 0.1659, 0.6149, 0.749], ["O", "4e", 0.1684, 0.7495, 0.258], ["O", "4e", 0.172, 0.6158, 0.252], ["O", "4e", 0.1813, 0.2485, 0.748], ["O", "4e", 0.2039, 0.0088, 0.122], ["O", "4e", 0.2088, 0.1157, 0.871], ["O", "4e", 0.2982, 0.652, 0.904], ["O", "4e", 0.3129, 0.0991, 0.259], ["O", "4e", 0.3198, 0.0256, 0.76], ["O", "4e", 0.3415, 0.2281, 0.128], ["O", "4e", 0.3498, 0.7453, 0.253], ["O", "4e", 0.3515, 0.6045, 0.366], ["O", "4e", 0.3659, 0.5092, 0.709], ["O", "4e", 0.3733, 0.1375, 0.781], ["O", "4e", 0.4604, 0.1445, 0.253], ["O", "4e", 0.472, 0.5223, 0.269], ["O", "4e", 0.4753, 0.6016, 0.689], ["O", "4e", 0.4882, 0.2275, 0.883]]}}, "values": {"volume_Å3_per_atom": 14.83, "density_g_per_cm3": 7.59, "formation_energy_eV_per_atom": -1.781, "cohesive_energy_eV_per_atom": 4.91, "band_gap_eV": 2.65, "least_direct_gap_eV": 2.65, "formation_energy_with_spin_orbit_eV_per_atom": -1.677, "band_gap_with_spin_orbit_eV": 2.61, "magnetic_order": "none"}, "measured": ["The calculation began from the structure of COD 1525625 (Begue et al., Solid State Sciences, 2000)."], "notes_on_the_results": {"notes": ["Relaxed Bi₂MoO₆: space group P2_1/c, 144 atoms in the primitive cell, 14.83 Å³ per atom, 7.59 g/cm³", "Neighbours: Bi1 and Bi4 have 8 O (3 at 2.12 to 2.21 and 5 at 2.59 to 2.99 Å). Bi2 has 7 O at 2.17 to 2.89 Å [1 more O at 3.16 Å]. Bi3 has 8 O (3 at 2.13 to 2.25 and 5 at 2.54 to 2.96 Å). Bi5 and Bi6 have 8 O at 2.14 to 2.95 Å. Bi7 has 7 O (3 at 2.11 to 2.14 and 4 at 2.63 to 2.93 Å) [BiO₃ trigonal pyramid; 1 more O at 3.05 Å]. Bi8 has 8 O at 2.32 to 2.66 Å. Mo1, Mo2, Mo3 and Mo4 have 4 O at 1.74 to 1.83 Å [MoO₄ tetrahedron, angles 104 to 122°]. O1, O3, O19, O20 and O21 have 1 Mo at 1.74 to 1.80 Å and 2 Bi (1 at 2.37 to 2.63 and 1 at 2.90 to 2.97 Å). O2 and O7 have 4 Bi (3 at 2.14 to 2.40 and 1 at 2.76 to 2.89 Å). O4 and O13 have 3 Bi at 2.13 to 2.31 Å. O5, O11, O12, O16, O23 and O24 have 1 Mo at 1.74 to 1.77 Å and 2 Bi at 2.51 to 2.99 Å. O6, O14 and O15 have 1 Mo at 1.81 to 1.83 Å and 2 Bi (1 at 2.32 to 2.34 and 1 at 2.76 to 2.89 Å). O8 has 4 Bi (2 at 2.17 to 2.22 and 2 at 2.50 to 2.56 Å, the nearest two 120° apart). O9 has 4 Bi at 2.12 to 2.61 Å. O10 and O17 have 4 Bi (2 at 2.11 to 2.15 and 2 at 2.59 to 2.75 Å, the nearest two 120 to 123° apart). O18 and O22 have 1 Mo at 1.75 to 1.81 Å and 2 Bi at 2.64 to 2.90 Å. The shortest Bi–Bi distance is 3.63 Å, Mo–Mo 3.72 Å and Bi–Mo 3.74 Å.", "Formation energy: −1.781 eV per atom, from rhombohedral Bi (space group R-3m), bcc Mo (space group Im-3m) and O₂ molecules.", "Magnetism: no moments survive from a start with parallel spins.", "Band gap (r²SCAN+rVV10): 2.65 eV, direct, at a point near k = (0.26, 0, 0.49). The conduction bands are as low at the zone-boundary point k = (0, 0.5, 0.5), to within 0.01 eV. Here k is in the reciprocal axes of the conventional cell.", "Band gap in r²SCAN+rVV10, with spin–orbit coupling: 2.61 eV, against 2.65 eV without it. With it the gap is direct, or nearly so.", "In r²SCAN+rVV10 the coupling raises the formation energy by 0.104 eV per atom, to −1.677."]}, "run_times": {"this_calculation": ["The learned potential PET-MAD, first guess at the structure, which DFT may not use (144 atoms): 48 s on 4 vCPUs (AMD EPYC).", "r²SCAN+rVV10 single point, 2 runs (144 atoms): 72 s (4 k-points) and 1.7 min (6 k-points, spin-polarised) on 16 vCPUs (Intel Xeon).", "r²SCAN+rVV10 relaxation, 2 runs (144 atoms): 2.5 min (28 k-points, 2 steps) and 3.5 min (6 k-points, 11 steps) on 16 vCPUs (Intel Xeon).", "r²SCAN+rVV10 single point with band energies, 5 runs (144 atoms, 6 k-points): from 1.9 min (bands at 17 k-points) to 8.1 min (bands at 27 k-points) on 16 vCPUs, summing to 24 min.", "r²SCAN+rVV10+SOC single point with band energies (144 atoms, 4 k-points, bands at 13 k-points): 21 min on 16 vCPUs (Intel Xeon).", "Together these used 14 vCPU-hours."]}}